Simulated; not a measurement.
{"title": "The residual resistivity of amorphous Ta36Al54N10", "composition, at.%": {"Ta": 35.7, "Al": 54.3, "N": 10.0}, "series": ["The residual resistivity of amorphous Ta–Al–N with Ta:Al about 2:3", "The residual resistivity of amorphous Ta–Al–N with about 10 at.% N"], "method": "The Kubo–Greenwood formula, summed by our own script on the levels and velocities of plane-wave PAW DFT in VASP 6.6.1, in r²SCAN, PBEsol and LDA, all on structures that PBEsol relaxed at 520 eV on 2×2×2 k-points. Each method has one self-consistent run on each cell, on 8 other inequivalent k-points, at 400 eV, with a Gaussian smearing of 0.1 eV and the PBE PAW datasets N, Al and Ta. The runs have no spin, and no moments were tried. A periodic cell conducts perfectly by itself, so each one's conductivity, as a mean over directions, was summed with an added scattering rate η of 0.1 to 0.5 eV (a Lorentzian's half width), and fitted to 1/(ρ + aη) + cη. The result is the cells' mean ρ, and the extrapolation is our own. The atoms are at rest, so it leaves out phonons, as well as grain boundaries, surfaces, spin–orbit coupling and localisation beyond the cell.", "structures found by": "Three glasses of 140 atoms in a cube were quenched on the learned potential PET-MAD-XS, which has no spin, with every mass set to 40 u. Each random packing was held at 4200 K for 4 ps, cooled to 1260 K at a fixed volume, in 20 ps, and then further at zero pressure. The learned potential PET-MAD relaxed its atoms, and PBEsol then relaxed those and its volume. That is a far faster quench than any real one, and a deposited film may be less dense, differently ordered, partly crystalline or of several phases.", "our tests": "We haven't tested the size of the glass's cell, or the speed of its quench.", "lab check": "This method missed its lab check on glasses. r²SCAN (or PBEsol, for one with moments) was off by a factor of 1.5 on average, where our limit for passing is 1.35, against the measured resistivities of 14 amorphous alloys of transition metals with Si, Al or N. It was too low for 12 of them, and sevenfold too low for the richest in Si. It also put two of Ti with Si in the wrong order, among three pairs that differ only in composition. All were of two elements, only one had N, and none had Cu, Ru, Rh, Ir, B, C, O or two transition metals.", "results": {"r²SCAN": {"the residual resistivity, in µΩ·cm": 201, "the same from each cell alone, µΩ·cm": [202, 205, 195], "the same from η of 0.2 to 0.6 eV, µΩ·cm": 199, "states at the Fermi level, per eV and atom": 0.43}, "PBEsol": {"the residual resistivity, in µΩ·cm": 192, "the same from each cell alone, µΩ·cm": [193, 196, 189], "the same from η of 0.2 to 0.6 eV, µΩ·cm": 191, "states at the Fermi level, per eV and atom": 0.46}, "LDA": {"the residual resistivity, in µΩ·cm": 191, "the same from each cell alone, µΩ·cm": [191, 195, 188], "the same from η of 0.2 to 0.6 eV, µΩ·cm": 190, "states at the Fermi level, per eV and atom": 0.46}}, "the methods' range, as % of their mean": 5, "each element's rough share of the states at the Fermi level within the atoms' spheres, in r²SCAN, %": {"Ta": 86, "Al": 11, "N": 3}, "the relaxed cells, in PBEsol": {"density, g/cm³": 8.53, "shortest and typical distance from an atom of the first element to the nearest of the second, Å": {"N–N": [2.65, 3.15], "N–Ta": [1.95, 2.06], "N–Al": [1.86, 2.02], "Ta–Ta": [2.61, 2.83], "Ta–Al": [2.58, 2.7], "Al–Al": [2.45, 2.61]}}, "the first cell": {"vectors, Å": [[13.016, 0.0, 0.0], [0.0, 13.016, 0.0], [0.0, 0.0, 13.016]], "atoms, Å": [["N", 2.69, 1.04, 5.36], ["N", 9.28, 0.04, 8.56], ["N", 6.47, 4.73, 2.24], ["N", 10.2, 2.44, 7.43], ["N", 5.12, 7.04, 0.45], ["N", 12.41, 11.91, 10.03], ["N", 12.85, 8.58, 12.3], ["N", 10.15, 1.02, 5.03], ["N", 3.0, 10.73, 2.75], ["N", 12.33, 6.22, 0.74], ["N", 3.81, 4.29, 7.86], ["N", 2.17, 7.71, 2.9], ["N", 4.59, 12.09, 5.06], ["N", 12.69, 0.44, 6.45], ["Al", 4.47, 0.67, 4.09], ["Al", 10.33, 4.38, 0.14], ["Al", 1.86, 3.54, 7.63], ["Al", 7.92, 5.87, 9.8], ["Al", 1.46, 12.52, 5.66], ["Al", 5.19, 12.82, 0.8], ["Al", 8.37, 9.81, 8.94], ["Al", 5.66, 11.84, 11.48], ["Al", 1.69, 5.23, 4.56], ["Al", 3.35, 4.63, 2.49], ["Al", 7.44, 5.49, 7.16], ["Al", 4.96, 10.16, 2.18], ["Al", 2.46, 6.67, 12.53], ["Al", 3.71, 10.39, 10.23], ["Al", 6.6, 9.41, 11.11], ["Al", 10.19, 0.35, 11.43], ["Al", 5.03, 11.81, 6.85], ["Al", 10.38, 8.54, 10.12], ["Al", 7.89, 10.1, 2.99], ["Al", 5.5, 6.99, 6.48], ["Al", 6.9, 9.59, 6.43], ["Al", 3.03, 7.77, 4.85], ["Al", 1.89, 5.59, 9.75], ["Al", 9.02, 7.64, 7.56], ["Al", 7.19, 3.48, 8.78], ["Al", 7.94, 5.32, 12.41], ["Al", 0.44, 7.07, 6.0], ["Al", 9.26, 10.74, 11.62], ["Al", 12.41, 4.83, 6.71], ["Al", 1.57, 7.55, 8.2], ["Al", 8.45, 7.93, 12.09], ["Al", 9.66, 9.42, 1.01], ["Al", 3.59, 7.82, 10.21], ["Al", 6.21, 1.46, 10.72], ["Al", 12.09, 9.29, 7.92], ["Al", 12.54, 2.77, 0.35], ["Al", 12.28, 10.75, 5.46], ["Al", 4.57, 5.58, 4.53], ["Al", 10.47, 5.62, 10.71], ["Al", 3.71, 1.26, 6.95], ["Al", 3.73, 4.6, 11.21], ["Al", 6.7, 8.02, 1.5], ["Al", 9.62, 4.69, 3.37], ["Al", 12.34, 0.81, 9.99], ["Al", 6.96, 1.22, 5.31], ["Al", 9.08, 12.22, 2.05], ["Al", 12.51, 4.61, 9.38], ["Al", 12.14, 5.23, 3.94], ["Al", 9.77, 5.81, 5.7], ["Al", 11.33, 7.31, 2.42], ["Al", 11.19, 8.18, 5.32], ["Al", 1.03, 2.79, 10.96], ["Al", 11.46, 6.77, 8.23], ["Al", 6.29, 1.2, 7.86], ["Al", 12.53, 0.51, 1.79], ["Al", 3.27, 11.74, 12.45], ["Al", 11.05, 11.78, 0.53], ["Al", 11.44, 2.8, 2.76], ["Al", 5.96, 10.7, 8.88], ["Al", 1.94, 1.23, 9.01], ["Al", 6.36, 8.01, 8.87], ["Al", 5.95, 2.26, 0.26], ["Al", 2.91, 12.43, 1.95], ["Al", 2.6, 11.58, 8.01], ["Al", 1.63, 1.17, 0.29], ["Al", 9.53, 1.84, 9.13], ["Al", 7.9, 3.74, 5.29], ["Al", 8.98, 6.51, 1.55], ["Al", 8.64, 8.24, 4.66], ["Al", 6.12, 4.07, 11.07], ["Al", 0.35, 2.77, 5.21], ["Al", 6.35, 11.52, 4.5], ["Al", 2.28, 9.32, 1.62], ["Al", 1.28, 9.74, 9.27], ["Al", 0.75, 11.69, 0.32], ["Al", 1.69, 0.96, 3.56], ["Ta", 12.07, 10.38, 11.42], ["Ta", 9.05, 12.28, 4.75], ["Ta", 9.02, 1.92, 3.52], ["Ta", 10.66, 3.12, 5.49], ["Ta", 3.55, 1.65, 11.52], ["Ta", 5.24, 4.95, 0.65], ["Ta", 12.03, 0.42, 4.4], ["Ta", 9.89, 4.42, 8.18], ["Ta", 5.76, 3.16, 3.42], ["Ta", 11.11, 7.45, 12.67], ["Ta", 7.92, 12.05, 7.24], ["Ta", 10.55, 0.41, 6.97], ["Ta", 9.81, 10.2, 6.56], ["Ta", 10.49, 11.44, 9.16], ["Ta", 4.44, 8.96, 12.76], ["Ta", 12.96, 12.02, 7.93], ["Ta", 7.11, 10.68, 0.41], ["Ta", 5.86, 6.8, 11.5], ["Ta", 3.16, 3.01, 4.8], ["Ta", 7.85, 12.51, 10.01], ["Ta", 4.39, 2.81, 9.12], ["Ta", 0.46, 8.57, 3.7], ["Ta", 11.24, 2.91, 11.02], ["Ta", 1.57, 9.67, 6.34], ["Ta", 12.42, 2.28, 7.77], ["Ta", 8.04, 3.61, 1.48], ["Ta", 4.4, 12.96, 9.37], ["Ta", 4.07, 7.31, 2.25], ["Ta", 10.73, 10.28, 3.41], ["Ta", 5.73, 8.45, 4.21], ["Ta", 2.22, 3.87, 0.21], ["Ta", 6.92, 0.69, 2.55], ["Ta", 10.02, 1.54, 0.81], ["Ta", 3.63, 10.41, 4.64], ["Ta", 5.3, 3.67, 6.47], ["Ta", 8.55, 2.76, 11.44], ["Ta", 3.98, 9.03, 7.49], ["Ta", 4.98, 5.71, 8.95], ["Ta", 7.17, 5.97, 3.69], ["Ta", 3.02, 5.79, 6.78], ["Ta", 0.82, 11.22, 3.25], ["Ta", 7.81, 0.3, 12.75], ["Ta", 13.0, 7.55, 10.48], ["Ta", 1.71, 9.46, 11.97], ["Ta", 1.41, 12.09, 10.6], ["Ta", 1.04, 3.39, 2.61], ["Ta", 0.92, 6.19, 1.91], ["Ta", 12.97, 5.21, 12.12], ["Ta", 12.52, 9.47, 1.18], ["Ta", 3.72, 2.03, 1.89]]}, "run_times": ["melting and quenching, on the learned potential PET-MAD-XS, 3 runs (140 atoms): 1,161 to 1,263 s each on 4 vCPUs (AMD EPYC).", "relaxations with the learned potential PET-MAD, and not DFT, 3 runs (140 atoms): 40 to 56 s each on 4 vCPUs (AMD EPYC).", "PBEsol relaxation, in VASP, 5 runs (140 atoms): 585 to 2,404 s each on 32 vCPUs (AMD EPYC, Intel Xeon).", "r²SCAN single point with optical matrix elements, in VASP, 3 runs (140 atoms): 709 to 765 s each on 32 vCPUs (AMD EPYC, Intel Xeon).", "PBEsol single point with optical matrix elements, in VASP, 3 runs (140 atoms): 436 to 616 s each on 32 vCPUs (AMD EPYC).", "LDA single point with optical matrix elements, in VASP, 3 runs (140 atoms): 290 to 620 s each on 32 vCPUs (AMD EPYC)."]}